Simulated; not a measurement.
{"property": "binding energies and charge levels of a defect pair", "host": "rock-salt MgO", "formula": "MgO", "space_group": "Fm-3m", "defect": "B on a site of Mg next to a vacancy of O", "symbol": "B_Mg–v_O", "method": "The defects' values and the gaps are calculated by DFT, and not measured. The main ones are the hybrid HSE06's, with PBE0's and r²SCAN's beside them where those were obtained. The program is the DFT code, a plane-wave PAW code, at 420 eV, with one mean-value k-point in each supercell. In every functional the cell is held at r²SCAN's lattice, and the host's sites and the distances between them are r²SCAN's. At each charge r²SCAN relaxed many starts in the small cell (sites, bonds made or broken, spins and random moves), and the best of those in the main cell. HSE06 then relaxed the best few at the charges that might be stable, with further starts where a carrier might settle on one atom. PBE0, whose gap is wider, relaxed HSE06's lowest states again. Charged cells have Kumagai and Oba's correction (Phys. Rev. B 89, 195205), by our own code, with the static permittivity. Band edges are the perfect crystal's in the same functional, a hybrid's from a coarse mesh plus r²SCAN's change to a fine one, and they aren't shifted to the measured gap. As a check of the size, r²SCAN's lowest structures were relaxed again in the large cell. There is no spin–orbit coupling, dispersion term or vibrational energy. Each run's spin is collinear and fixed. Open shells with no net spin were tried only on dangling bonds in a covalent crystal, or where some moments had turned over by themselves. Holes on separate anions were mostly tried only with parallel spins, so their net spin is undecided.", "known_error": "Against 60 measured levels of pairs, most of them in Si and none a deep one in an oxide, this method's HSE06 missed by 0.09 eV on average and by at most 0.42, so close levels or spins may be in the wrong order, and 14 of the 60 came out metastable or at or beyond a band's edge. Against 18 measured binding energies HSE06 missed by 0.21 eV on average and by at most 0.74, nearly always binding too strongly. Other functionals' values weren't checked against measurements. Levels in wide-gap oxides and nitrides are probably less sure, since they move with the share of exact exchange. The large cell moved about 95% of r²SCAN's levels and bindings by 0.09 eV or less, though it tends to move a layered host's further. Searching 61 defects again, with three times the random moves, found a lower state in HSE06 for 5 of them, by 0.2 to 0.5 eV, and at 7 of 183 stable charges.", "definitions": "The two parts are nearest neighbours of their kinds of site, and an interstitial lies beside its partner or on an atom beside it. A binding energy is the separate parts' energy less the pair's, so it's positive where they attract. At a fixed charge the parts share it in the cheapest way that their counted states allow, which may leave a hole (h⁺) or an electron (e⁻) to the crystal. At a given Fermi level each has its own stable charge, and electrons come and go at that level. A neutral defect is the lowest of its neutral state and its charged ones with their carriers given to the crystal, at the band's edge or self-trapped. Each charge has the lowest sites, shape and spin that were found for it, so a level may join states on unlike sites. Levels are thermodynamic. Stable charges, structures and unlabelled values are HSE06's. A level at or just beyond an edge is of a localised state, and may lie inside the real gap, above all where HSE06's is too narrow. Another functional's values are for the same charges, from its own valence band, and may lie outside its own gap. They're left out where no such state was obtained in it, or its lowest isn't counted. A state isn't counted if a carrier has over 30% of its weight spread on the far half of the atoms, so shallow, hydrogen-like levels are missing, and such a donor or acceptor shows as charged across the gap. Nor is one in which the host breaks down at an extreme charge, by joining its anions with more holes than the parts bring or by further atoms leaving their sites, though most that have a milder charge's shape do count, as do most pairs with v_O at +2. Such states weren't searched in full. A state's energy is its cell's less the perfect cell's, with its electrons exchanged at the valence band's top and no reservoir for its atoms. Its nearest atoms are in Å from its middle. An atom's moment is the spin in its share of the cell, which can be a neighbour's dangling bond's. A small v is a vacancy.", "notes_with_values_in_HSE06_unless_they_name_another_method": ["Some of these results are doubtful; see the notes after them."], "band_gap_eV": {"HSE06": 6.54, "PBE0": 7.28, "r2SCAN": 5.68}, "binding_energies": {"at_fixed_charge": [{"reaction": "B_Mg(+1) + v_O(+2) → B_Mg–v_O(+3)", "binding_eV": {"HSE06": 0.48, "PBE0": 0.48, "r2SCAN": 0.46, "r2SCAN_in_the_large_cell": 0.48}}, {"reaction": "B_Mg(+1) + v_O(+1) → B_Mg–v_O(+2)", "binding_eV": {"HSE06": 0.3, "PBE0": 0.3, "r2SCAN": 0.3, "r2SCAN_in_the_large_cell": 0.31}}, {"reaction": "B_Mg(+1) + v_O(0) → B_Mg–v_O(+1)", "binding_eV": {"HSE06": 0.21, "PBE0": 0.21, "r2SCAN": 0.42, "r2SCAN_in_the_large_cell": 0.43}}, {"reaction": "B_Mg(0) + v_O(0) → B_Mg–v_O(0)", "binding_eV": {"HSE06": 0.59, "PBE0": 0.58, "r2SCAN": 0.74, "r2SCAN_in_the_large_cell": 0.75}}, {"reaction": "B_Mg(-1) + v_O(0) → B_Mg–v_O(-1)", "binding_eV": {"HSE06": 1.05, "PBE0": 1.04, "r2SCAN": 1.29, "r2SCAN_in_the_large_cell": 1.31}}], "by_fermi_level_in_HSE06": [{"fermi_level": "the valence band's top", "reaction": "B_Mg(+1) + v_O(+2) → B_Mg–v_O(+3)", "binding_eV": {"HSE06": 0.48}}, {"fermi_level": "mid-gap", "reaction": "B_Mg(+1) + v_O(+1) → B_Mg–v_O(+2)", "binding_eV": {"HSE06": 0.3}}, {"fermi_level": "the conduction band's bottom", "reaction": "B_Mg(-2) + v_O(0) → B_Mg–v_O(-1) + e⁻", "doubt": "Undecided, since in HSE06 it would move by +1.7 eV with the rearranged states that aren't counted.", "binding_eV": {"HSE06": 1.03}}], "between_neutral_defects_in_HSE06": {"binding_eV": {"HSE06": 0.59}, "with_their_carriers_in_the_crystal": []}}, "stable_charges_in_HSE06": [3, 2, 1, 0, -1], "charge_transition_levels": [{"transition": "(+3/+2)", "above_valence_band_eV": {"HSE06": 2.74, "PBE0": 3.11, "r2SCAN": 1.92, "r2SCAN_in_the_large_cell": 1.97}, "below_conduction_band_in_HSE06_eV": 3.8}, {"transition": "(+2/+1)", "above_valence_band_eV": {"HSE06": 3.86, "PBE0": 4.24, "r2SCAN": 2.96, "r2SCAN_in_the_large_cell": 2.97}, "below_conduction_band_in_HSE06_eV": 2.68}, {"transition": "(+1/0)", "above_valence_band_eV": {"HSE06": 5.32, "PBE0": 5.7, "r2SCAN": 4.42, "r2SCAN_in_the_large_cell": 4.42}, "below_conduction_band_in_HSE06_eV": 1.22}, {"transition": "(0/-1)", "above_valence_band_eV": {"HSE06": 5.76, "PBE0": 6.14, "r2SCAN": 4.88, "r2SCAN_in_the_large_cell": 4.87}, "below_conduction_band_in_HSE06_eV": 0.78}], "parts_alone": {"B_Mg": {"stable_charges_in_HSE06": [1, 0, -1, -2], "charge_transition_levels": [{"transition": "(+1/0)", "above_valence_band_eV": {"HSE06": 5.69, "PBE0": 6.07, "r2SCAN": 4.74, "r2SCAN_in_the_large_cell": 4.74}, "below_conduction_band_in_HSE06_eV": 0.85}, {"transition": "(0/-1)", "above_valence_band_eV": {"HSE06": 6.22, "PBE0": 6.6, "r2SCAN": 5.43, "r2SCAN_in_the_large_cell": 5.42}, "below_conduction_band_in_HSE06_eV": 0.32}, {"transition": "(-1/-2)", "above_valence_band_eV": {"HSE06": 6.52, "PBE0": 6.91, "r2SCAN": 5.8, "r2SCAN_in_the_large_cell": 5.76}, "below_conduction_band_in_HSE06_eV": 0.02}]}, "v_O": {"stable_charges_in_HSE06": [2, 1, 0], "charge_transition_levels": [{"transition": "(+2/+1)", "above_valence_band_eV": {"HSE06": 2.56, "PBE0": 2.93, "r2SCAN": 1.76, "r2SCAN_in_the_large_cell": 1.79}, "below_conduction_band_in_HSE06_eV": 3.98}, {"transition": "(+1/0)", "above_valence_band_eV": {"HSE06": 3.78, "PBE0": 4.15, "r2SCAN": 3.08, "r2SCAN_in_the_large_cell": 3.1}, "below_conduction_band_in_HSE06_eV": 2.76}]}}, "states": [{"method": "HSE06", "charge": 3, "stable_for_fermi_levels_eV": [0.0, 2.74], "net_spin_μB": 0, "structure": "One B lies 0.89 Å from a 6-fold site of Mg, with 3 O at 1.39 to 1.40 Å and 3 Mg at 2.44 to 2.46 Å. A 6-fold site of O is empty, 2.70 Å from the B.", "energy_eV": {"HSE06": 2332.963}, "of_which_Kumagai_Oba_correction_eV": 1.232, "nearest_atoms": ["B 0.26 0.26 1.30", "O -0.17 -0.17 2.55", "O -0.20 1.48 0.79", "O 1.47 -0.21 0.79", "Mg 2.00 -0.26 -1.33", "Mg -0.25 2.01 -1.33", "Mg -2.56 -0.27 -1.25", "Mg -0.26 -0.27 -3.60", "Mg -0.27 -2.57 -1.25", "Mg 1.95 1.95 0.78", "Mg 1.94 -0.28 3.00", "Mg -0.28 1.94 3.01", "O 1.82 1.83 2.86", "O -2.49 -0.27 0.76", "O -0.26 -2.50 0.76", "O -2.27 1.78 -1.27", "O 1.79 -2.28 -1.27", "O -2.30 -0.26 -3.34", "O 1.78 1.78 -1.27", "O 1.79 -0.26 -3.35", "O -0.25 -2.32 -3.34", "O -0.25 1.79 -3.35", "O -2.32 -2.32 -1.30"], "next_state_found": {"method": "HSE06", "higher_by_eV": {"HSE06": 0.2}, "net_spin_μB": 0, "structure": "One B lies 0.56 Å from a 6-fold site of Mg, with 4 O at 1.51 to 1.57 Å and 1 Mg at 2.54 Å. A 6-fold site of O is empty, 2.48 Å from the B. Of the host's other atoms, these have drawn apart: O–Mg from 2.10 to 3.03 Å and Mg–O from 2.10 to 3.02 Å."}}, {"method": "HSE06", "charge": 2, "stable_for_fermi_levels_eV": [2.74, 3.86], "net_spin_μB": 1, "structure": "One B lies 0.90 Å from a 6-fold site of Mg, with 3 O at 1.39 to 1.40 Å and 3 Mg at 2.44 Å. A 6-fold site of O is empty, 2.72 Å from the B. Its largest moments, in μB, are 0.16 on Mg, 0.15 on Mg, 0.14 on Mg, 0.13 on Mg and 0.13 on Mg.", "energy_eV": {"HSE06": 2335.706}, "of_which_Kumagai_Oba_correction_eV": 0.466, "nearest_atoms": ["B 0.26 0.26 1.31", "O -0.18 -0.18 2.56", "O -0.19 1.50 0.83", "O 1.50 -0.19 0.83", "Mg 1.88 -0.26 -1.35", "Mg -0.26 1.89 -1.35", "Mg -2.45 -0.27 -1.26", "Mg -0.27 -0.27 -3.50", "Mg -0.27 -2.46 -1.26", "Mg 1.94 1.95 0.78", "Mg 1.94 -0.28 3.00", "Mg -0.28 1.94 3.00", "O 1.83 1.83 2.88", "O -2.50 -0.27 0.77", "O -0.26 -2.50 0.77", "O -2.31 1.81 -1.28", "O 1.81 -2.32 -1.28", "O 1.81 1.82 -1.28", "O -2.35 -0.26 -3.39"], "next_state_found": {"method": "HSE06", "higher_by_eV": {"HSE06": 0.45}, "net_spin_μB": 1, "structure": "One B lies 0.60 Å from a 6-fold site of Mg, with 4 O at 1.53 to 1.55 Å and 1 Mg at 2.51 Å. A 6-fold site of O is empty, 2.54 Å from the B. Of the host's other atoms, these have drawn apart: O–Mg from 2.10 to 2.95 Å and Mg–O from 2.10 to 2.94 Å. Its largest moments, in μB, are 0.18 on Mg, 0.14 on Mg, 0.14 on Mg, 0.14 on Mg and 0.11 on Mg."}}, {"method": "HSE06", "charge": 1, "stable_for_fermi_levels_eV": [3.86, 5.32], "net_spin_μB": 0, "structure": "One B lies 0.95 Å from a 6-fold site of Mg, with 2 O at 1.41 Å and 3 Mg at 2.37 to 2.44 Å. A 6-fold site of O is empty, 1.69 Å from the B.", "energy_eV": {"HSE06": 2339.568}, "of_which_Kumagai_Oba_correction_eV": 0.065, "nearest_atoms": ["B 0.26 -0.27 0.76", "O 1.52 0.17 1.25", "O -0.17 -1.52 1.25", "Mg -2.44 0.26 -0.68", "Mg -0.26 2.44 -0.68", "Mg 1.93 0.27 -0.85", "Mg -0.27 -1.93 -0.85", "Mg -0.26 0.27 -2.99", "Mg 1.94 -1.94 1.36", "O 1.85 -1.85 -0.76", "O -2.51 0.27 1.34", "O -0.27 2.51 1.34", "O -2.32 0.26 -2.81", "O -0.25 2.33 -2.82", "O -2.33 2.34 -0.75", "O -0.27 0.27 3.59", "O -2.33 -1.82 -0.75", "O 1.82 2.33 -0.75"], "next_state_found": {"method": "HSE06", "higher_by_eV": {"HSE06": 0.07}, "net_spin_μB": 0, "structure": "One B lies 0.90 Å from a 6-fold site of Mg, with 3 O at 1.40 to 1.41 Å and 3 Mg at 2.43 to 2.45 Å. A 6-fold site of O is empty, 2.70 Å from the B."}}, {"method": "HSE06", "charge": 0, "stable_for_fermi_levels_eV": [5.32, 5.76], "net_spin_μB": 1, "structure": "One B lies 0.75 Å from a 6-fold site of Mg, with 2 O at 1.50 Å and 3 Mg at 2.48 to 2.51 Å. A 6-fold site of O is empty, 1.79 Å from the B. Its largest moments, in μB, are 0.49 on B and 0.11 on Mg.", "energy_eV": {"HSE06": 2344.885}, "of_which_Kumagai_Oba_correction_eV": 0, "nearest_atoms": ["B -0.84 0.22 -0.22", "O -1.19 1.64 0.10", "O -1.19 -0.10 -1.64", "Mg 0.74 -0.21 2.32", "Mg 0.74 -2.33 0.21", "Mg 0.92 -0.19 -1.92", "Mg 0.92 1.92 0.19", "Mg 3.01 -0.21 0.21", "Mg -1.26 1.97 -1.96", "O -3.53 -0.22 0.22", "O -1.28 -2.52 0.22", "O -1.28 -0.22 2.52", "O 0.83 -2.29 2.29", "O 0.83 1.87 2.29"], "next_state_found": {"method": "HSE06", "higher_by_eV": {"HSE06": 0.29}, "net_spin_μB": 1, "structure": "One B lies 0.67 Å from a 6-fold site of Mg, with 3 O at 1.54 Å and 1 Mg at 2.52 Å. A 6-fold site of O is empty, 2.49 Å from the B. Its largest moments, in μB, are 0.62 on B."}}, {"method": "HSE06", "charge": -1, "stable_for_fermi_levels_eV": [5.76, 6.54], "net_spin_μB": 2, "structure": "One B lies 0.96 Å from a 6-fold site of O, with 1 O at 1.57 Å and 4 Mg at 2.17 to 2.54 Å. A 6-fold site of Mg is empty, 1.27 Å from the B. Its largest moments, in μB, are 1.18 on B, 0.11 on Mg, 0.11 on Mg and 0.11 on Mg.", "energy_eV": {"HSE06": 2350.641}, "of_which_Kumagai_Oba_correction_eV": 0.299, "nearest_atoms": ["B 0.61 0.18 0.00", "O -0.29 1.48 0.00", "Mg 1.65 2.08 0.00", "O -2.86 -0.20 0.00", "O -0.65 -2.48 0.00", "O -0.64 -0.20 2.34", "O -0.64 -0.20 -2.34", "Mg 1.43 -0.17 2.18", "Mg 1.43 -0.17 -2.18", "Mg 1.35 -2.25 0.00", "Mg -0.61 -2.21 2.04", "Mg -0.61 -2.21 -2.04", "Mg -2.65 -0.20 2.05", "Mg -2.72 1.80 0.00", "Mg -2.65 -0.20 -2.05", "Mg -0.56 1.81 2.10", "Mg -0.56 1.81 -2.11", "Mg -2.66 -2.23 0.00"]}, {"method": "HSE06", "charge": -2, "stable_for_fermi_levels_eV": null, "net_spin_μB": 1, "structure": "One B lies between the sites, with 1 O at 1.43 Å and 3 Mg at 2.22 to 2.43 Å. A 6-fold site of Mg is empty, 1.06 Å from the B. A 6-fold site of O is empty, 1.99 Å from the B. The two empty sites are 2.10 Å apart. Its largest moments, in μB, are 0.68 on B.", "energy_eV": {"HSE06": 2357.742}, "of_which_Kumagai_Oba_correction_eV": 0.909}, {"method": "HSE06", "charge": -3, "stable_for_fermi_levels_eV": null, "net_spin_μB": 2, "structure": "One B lies between the sites, with 1 O at 1.47 Å and 5 Mg at 2.13 to 2.42 Å. A 6-fold site of O is empty, 1.97 Å from the B. A 6-fold site of Mg is empty, 1.24 Å from the B. The two empty sites are 2.10 Å apart. Its largest moments, in μB, are 1.08 on B, 0.17 on O and 0.13 on Mg.", "energy_eV": {"HSE06": 2364.612}, "of_which_Kumagai_Oba_correction_eV": 1.858}], "search": {"charges_tried": [-3, -2, -1, 0, 1, 2, 3], "r2SCAN_relaxations_in_the_small_cell": 383, "r2SCAN_relaxations_in_the_main_cell": 46, "HSE06_relaxations": 19}, "host_crystal": {"lattice": "relaxed in r²SCAN", "primitive_cell_Å": ["2.1022 -2.1022 0.0000", "-2.1022 0.0000 -2.1022", "2.1022 2.1022 0.0000"], "atoms_Å": ["Mg 0.0000 0.0000 0.0000", "O 2.1022 0.0000 0.0000"], "static_permittivity_in_r2SCAN_xx_yy_zz": [9.8, 9.8, 9.8], "supercells": {"small": {"atoms": 78, "nearest_image_Å": 9.9}, "main": {"atoms": 160, "nearest_image_Å": 12.6, "matrix": [[1, 4, 5], [-1, -2, 3], [3, -2, -1]], "k_point": [0.23, -0.23, -0.25]}, "large": {"atoms": 350, "nearest_image_Å": 16}}}, "notes_on_the_results": {"notes_with_values_in_HSE06_unless_they_name_another_method": ["In HSE06, for Fermi levels from 5.30 to 6.54 eV, the atoms of B_Mg–v_O are lowest at the charge -2, by up to 1.71 eV, with an atom on or near another's site. That is taken as another defect and isn't counted, so the charges that are given as stable there are only metastable. There: One B lies on a 6-fold site of O, with 5 Mg at 2.21 to 2.32 Å. A 6-fold site of Mg is empty, 1.89 Å from the B. Its largest moments, in μB, are 0.62 on B.", "In r²SCAN, at some Fermi levels, the atoms of B_Mg–v_O are lower as another defect of charge -3, which isn't counted. There: One B lies on a 6-fold site of O, with 5 Mg at 2.15 to 2.20 Å. A 6-fold site of Mg is empty, 1.95 Å from the B. Its largest moments, in μB, are 1.23 on B and 0.13 on Mg.", "B_Mg(-2) has more electrons than such parts usually hold, near the conduction band, so some may be the host's own."]}, "run_times": ["search of many r²SCAN relaxations, four at a time, in the small cell, 12 runs (77 to 78 atoms): 364 to 1,907 s each on 16 vCPUs (AMD EPYC).", "r²SCAN relaxation, in the main cell, 49 runs: 43 to 439 s each on 8 vCPUs (AMD EPYC, Intel Xeon).", "HSE06 band edges, in the primitive cell (2 atoms): 10 s on 32 vCPUs (AMD EPYC).", "r²SCAN band edges, in the primitive cell, 2 runs (2 atoms): 6 to 21 s each on 32 vCPUs (AMD EPYC).", "HSE06 relaxation, in the main cell, 20 runs: 5 to 22 s each on one H100.", "r²SCAN relaxation, in the large cell, 6 runs: 6 to 9 s each on one H100.", "PBE0 relaxation, in the main cell, 6 runs: 5 to 7 s each on one H100.", "PBE0 band edges, in the primitive cell (2 atoms): 7 s on 32 vCPUs (AMD EPYC)."]}